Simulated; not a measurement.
{"formula": "CaCu3Pt4O12", "space_group": "Im-3", "property": "band gap", "method": {"name": "HSE06, without phonons or spin–orbit coupling, but for the values that name the coupling", "program": "dft", "known_error": "In our tests on nine magnetic oxides of copper, HSE06's gap was always wider than the measured one, by 1.4 eV on average."}, "notes": ["Whether the gap is direct is judged in the zone of the magnetic cell, which is twice as large as the crystal's primitive cell and folds its bands.", "That is with the moments along c, and is only an estimate, since a magnet's band edges may be other states in the two methods.", "The remaining notes are on the crystal's structure and ground state.", "The measured crystal that matches it was made under high pressure, and may be only metastable at normal pressure.", "r²SCAN binds monovalent Cu in oxides too weakly against divalent Cu and the metal, by about 0.1 eV for each Cu atom in our test against measurement. So it makes Cu₂O unstable against CuO and Cu, though the real one is stable.", "A non-collinear magnetic order, of which none was calculated, may be lower.", "r²SCAN can choose the wrong magnetic order, or give one to a crystal that really has none."], "values": {"band_gap_eV": 2.01, "gap_type": "direct", "least_direct_gap_eV": 2.01, "band_gap_with_spin_orbit_eV": 2.03, "sizes_of_the_largest_moments_within_atomic_spheres_μB": {"Cu": 0.72}}, "structure": {"cell": {"a": 7.503}, "sites": [["Ca", "2a", 0, 0, 0], ["Cu", "6b", 0, 0.5, 0.5], ["Pt", "8c", 0.25, 0.25, 0.25], ["O", "24g", 0, 0.1687, 0.3062]], "relaxed_in": "r²SCAN", "starting_structure": "a measured one from the Crystallography Open Database"}, "ground_state": {"method": "r²SCAN", "program": "dft", "energy_above_hull_meV_per_atom": 38, "band_gap_eV": 0.69, "band_gap_with_spin_orbit_eV": 0.71, "magnetic_order": "antiferromagnetic"}, "notes_on_the_results": {"notes": ["The gap with spin–orbit coupling is HSE06's, plus the 0.02 eV that the coupling adds to the gap in r²SCAN on this structure."]}, "run_times": {"this_property": ["HSE06 single point with band energies (40 atoms, 18 k-points, bands at 2 k-points, spin-polarised): 2.1 min on 32 vCPUs (AMD EPYC)."]}}